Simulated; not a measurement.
{"formula": "NaSnP", "space_group": "P3m1", "property": "relaxed structure and formation energy", "method": {"name": "r²SCAN+rVV10", "program": "dft", "known_error": "On layered crystals in our tests, it missed measured formation enthalpies by 0.08 eV per atom and volumes by 1.9% on average. Its competing phases and elements may have used any of our builds. Put on one zero, their energies agreed within 0.13 meV per atom in nine of ten, but about one magnetic run in fifty ended in another state."}, "notes": ["A learned potential took the relaxation's first steps, and DFT finished it. No distortion of lower symmetry was looked for, except any that an order of spins or orbitals brings, so the crystal may be unstable against one.", "The values with spin–orbit coupling rest on a further run, with no atom moved. All the others leave it out.", "The hull is built from a list of measured and predicted phases of these elements, in the same method. Most of those were relaxed by a learned potential and then loosely by DFT, which in a few left the potential's cell as it was.", "The formation energy is relative to bcc Na, grey Sn and black P (measured enthalpies usually start from red P or else from white P, which lies higher)."], "caution": "Some of these results are doubtful; see the notes after them.", "structure": {"cell": {"a": 3.879, "c": 5.833}, "sites": [["Na", "1a", 0, 0, 0], ["Sn", "1b", "1/3", "2/3", 0.451], ["P", "1c", "2/3", "1/3", 0.6773]], "relaxed_in": "r²SCAN+rVV10", "before_relaxation": {"source": "a calculated one from the Alexandria database", "space_group": "P3m1", "cell": {"a": 3.91, "c": 5.931}, "sites": [["Na", "1a", 0, 0, 0], ["Sn", "1b", "1/3", "2/3", 0.4535], ["P", "1c", "2/3", "1/3", 0.6788]]}}, "values": {"formation_energy_eV_per_atom": -0.386, "energy_above_hull_meV_per_atom": 8, "cohesive_energy_eV_per_atom": 3.1, "band_gap_eV": 0.91, "gap_is_direct": false, "least_direct_gap_eV": 1.73, "density_g_per_cm3": 3.77, "volume_Å3_per_atom": 25.33, "magnetic_order": "none", "formation_energy_with_spin_orbit_eV_per_atom": -0.384, "band_gap_with_spin_orbit_eV": 0.88, "least_direct_gap_with_spin_orbit_eV": 1.72, "dimensions_of_bonding": 2, "is_polar": true, "nearest_neighbours_Å": {"Sn–P": 2.6, "Na–P": 2.93}, "neighbours": {"Na": "3 P at 2.93 Å [NaP₃, with angles of 83°]", "Sn": "3 P at 2.60 Å [SnP₃ trigonal pyramid]", "P": "3 Sn at 2.60 Å and 3 Na at 2.93 Å [PSn₃Na₃ octahedron, angles 83 to 97°]"}, "shortest_distances_of_other_pairs_Å": {"Na–Sn": 3.45, "Na–Na": 3.88, "Sn–Sn": 3.88}, "lowest_mixture_of_other_formulas": [{"formula": "NaSn2P2", "space_group": "R-3m", "share_of_atoms": 0.476, "formation_energy_eV_per_atom": -0.296, "structure_is_by_analogy": true}, {"formula": "Na5SnP3", "space_group": "P2_1/c", "share_of_atoms": 0.429, "formation_energy_eV_per_atom": -0.497, "structure_is_from": "the Materials Project"}, {"formula": "Sn", "share_of_atoms": 0.095}], "energy_above_that_mixture_meV_per_atom": -32}, "measured": ["Measured on NaSnP (P63mc): band gap 0.95 eV (powder, diffuse reflectance).", "Measured on NaSnP (P63mc): optical gap 0.95 eV (from a Tauc plot for an indirect gap, at an unstated temperature, by diffuse reflectance)."], "notes_on_the_results": {"notes": ["Through its 3 P, Na shares edges with 3 Sn, and corners with 6 Na (Na–P–Na 83°) and 3 Sn. Through its 3 P, Sn shares edges with 3 Na, and corners with 3 Na and 6 Sn (Sn–P–Sn 97°).", "The strongest bonds, judged by their lengths, form layers, and the shortest contact between those is Na–Sn at 3.45 Å.", "The crystal lies 8 meV per atom above another structure of this formula, one from the Materials Project in space group P6_3mc. That structure has a formation energy of −0.394 eV per atom and 25.2 Å³ per atom, and is listed with 6 atoms in its primitive cell. On its own mesh of k-points, that structure's gap is 0.8 eV in r²SCAN+rVV10 (a full calculation, which looks between those k-points, may find it up to 1 eV narrower, or closed). The Materials Project or the COD lists a sample in that space group.", "No moments survive from a start with parallel spins.", "The band gap is indirect, from a point near k = (0.07, 0.05, 0.5) to a point near k = (0.38, 0, 0.11). The least direct gap lies at A. Here k is in the reciprocal axes of the conventional cell.", "At its size, the gap in r²SCAN+rVV10 is typically 20 to 40% too narrow, by our tests, and can be under half the real one."]}, "run_times": {"relaxation_and_ground_state": ["The learned potential PET-MAD, first guess at the structure, which DFT may not use (3 atoms): 8 s on 4 vCPUs (AMD EPYC).", "r²SCAN+rVV10 single point, 3 runs (3 atoms): from 6 s (100 k-points) to 8 s (700 k-points) on 4 vCPUs (Intel Xeon), summing to 21 s.", "r²SCAN+rVV10 relaxation (3 atoms, 144 k-points, 7 steps): 7 s on 4 vCPUs (Intel Xeon).", "r²SCAN+rVV10 single point with band energies, 3 runs (3 atoms, 144 k-points): from 6 s (bands at 55 k-points) to 8 s (bands at 45 k-points) on 4 vCPUs (Intel Xeon), summing to 22 s.", "r²SCAN+rVV10+SOC single point with band energies (3 atoms, 100 k-points, bands at 11 k-points): 10 s on 4 vCPUs (Intel Xeon).", "Together these used 4.5 vCPU-minutes."]}}